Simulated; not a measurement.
{"formula": "VPt", "space_group": "P4/mmm", "property": "phonon-limited electrical resistivity", "method": {"name": "An attempt at harmonic phonons and their coupling to each spin's electrons by linear response in PBEsol, without spin–orbit coupling", "program": "dft", "known_error": "It leaves out magnons and disorder of the spins, and in our tests it gave 0.24 to 0.79 times the measured resistivities of seven magnets that are ordered at 300 K, and Fe's current a polarisation of 21%, against 77% measured in a film (arXiv:2412.20531)."}, "notes": ["It's in PBEsol since we don't run r²SCAN's linear response on magnets.", "The remaining notes are on the crystal's structure and ground state.", "A real form can lie above another if it is made at high pressure or temperature. DFT can also misrank two forms, as r²SCAN puts rutile above anatase, and hcp Co above bcc.", "r²SCAN can give a metal moments that are too large, or that the real one lacks, and can choose the wrong order."], "caution": "The crystal's structure or ground state is in some doubt; see the notes after the results.", "values": {"resistivity_300K_microohm_cm": null}, "structure": {"cell": {"a": 2.706, "c": 3.878}, "sites": [["V", "1a", 0, 0, 0], ["Pt", "1d", 0.5, 0.5, 0.5]], "relaxed_in": "r²SCAN", "starting_structure": "a measured one from the Crystallography Open Database"}, "ground_state": {"method": "r²SCAN", "program": "dft", "energy_above_hull_meV_per_atom": 41, "magnetic_order": "antiferromagnetic"}, "notes_on_the_results": {"notes": ["No value is given. PBEsol loses its moments, so the response would be of another state than the ground state's. Either state may be the real one.", "The remaining notes are on the crystal's structure and ground state.", "The crystal lies 41 meV per atom above another structure of this formula, one from the Materials Project in space group Pmma."]}, "run_times": {"this_property": ["PBEsol single point (4 atoms, 150 k-points, spin-polarised): 4 s on 4 vCPUs (Intel Xeon).", "PBEsol relaxation, 2 runs (4 atoms): 12 s (3,718 k-points, 4 steps) and 15 s (640 k-points, spin-polarised, 6 steps) on 4 vCPUs (Intel Xeon).", "PBEsol relaxation (4 atoms, 3,718 k-points, spin-polarised, 2 steps): 10 s on 16 vCPUs (Intel Xeon).", "Together these used 4.7 vCPU-minutes."]}}